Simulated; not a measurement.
{"fragment": "F", "formula": "F", "covered_by": "F*, 10 in the cell, or 9.9 a nm²", "face": "Rh(111)", "about": "Part of a network of reactions for the thermal atomic layer deposition of Rh on itself. The slab was cut from the crystal at rev-vdW-DF2's lattice (a = 3.811 Å), and is 6.6 Å thick, with its lowest 50% of atoms held. In rev-vdW-DF2's tests of this slab with Cl, CO and an adatom, a finer k-mesh than the energies' moved an energy of adsorption by up to 0.01 eV (0.6%), a wider cell (where the site was the same) by 0.04 eV (2.1%), and more held layers by 0.06 eV (3.0%), where the percentages are of those energies' mean size. The clean slab has no moment in rev-vdW-DF2, but r²SCAN+rVV10 has a magnetic state that is 3 meV an atom lower, which isn't used.", "method": "Plane-wave PAW DFT in our DFT code. rev-vdW-DF2 made the structures and vibrations, from starts that learned potentials proposed, and r²SCAN+rVV10, optB88-vdW and RPBE are single points on those structures. optB88-vdW is close kin to rev-vdW-DF2, so their agreement shows little. RPBE has no dispersion, so it binds large fragments too weakly, to the slab and to each other. A star marks what is adsorbed. Energies are electronic, with no zero-point energy unless they say so. PET-MAD ran with D3 dispersion. The slab is Rh64, with its lowest 32 atoms held, in a cell of 1.01 nm² by 22.5 Å, with a dipole correction. Its k-mesh is 2×2 shifted for structures and 3×3 shifted for energies, which are extrapolated from a Gaussian smearing of 0.2 eV. Each energy had a search for lower electronic states. rev-vdW-DF2's also tested for a magnet, and the other methods have spin only where it found one. In a bond or a structure the slab's atoms are marked (s) and the layer's (l), and z is from the slab's highest atom under the layer alone. Atoms count as bonded within 1.22 times the sum of their covalent radii plus 0.1 Å, and hollows of different stacking aren't told apart. Wavenumbers are with the slab held still, so by the reduced mass the stretch of a bond to one of its atoms is too low, by up to about half where that atom is much the lighter. The layer is held still too, so the stretch of a heavy atom's bond to one of its light atoms can be several times too low. The layer's copies are spectators, and whatever the equation names is added to them. Every structure has that same count, which stay whole on the slab but are arranged anew, and its energy is taken against the layer alone, as its own search arranged it, which needn't be the lowest way. What is added can squeeze the spectators into the rest of a small cell, which can cost more than on a wide face at this coverage. Only a metal atom that is added, bare or in a complex, may bond to spectators, and not if one of its ligands is their like. Any other bond to one counts as another species, and so as another step. Whether such a layer would form, or last at a process's temperature, isn't tested here.", "the_layer_alone_in_rev-vdW-DF2": {"copies_by_their_bonds": {"F to 2 Rh": 4, "F to 1 Rh": 3, "F to 3 Rh": 3}}, "known_errors": ["Against 9 binding energies of H, O and small molecules on Ru, Rh and Ir, derived from measurements, the mean absolute error was 0.33 eV (29% of the mean size) in rev-vdW-DF2, 0.49 (43%) in r²SCAN+rVV10, 0.33 (29%) in optB88-vdW and 0.29 (25%) in RPBE. In rev-vdW-DF2, all of them were too strong. RPBE's error is mostly that of NH₃ and two alkanes, which it binds too weakly or not at all. In rev-vdW-DF2, 7 differences between them of over 0.2 eV (0.61 on average) were 25% off, and 100% had the right sign. So rev-vdW-DF2 missed our pass mark (0.2 eV and 25%, with differences under 50% off and 85% right in sign). Trends between faces are barely tested. No measured case had a halogen, a precursor or a large ligand, or was on Mo or a compound.", "That check is of clean faces. Among spectators only two values were checked, water's binding among O on Ru and CO's barrier to burning among O on Rh (with 0.44 of a layer, against the measured 0.5), and the mean absolute error was 0.18 eV (20% of the mean size) in rev-vdW-DF2, 0.33 (37%) in r²SCAN+rVV10, 0.18 (21%) in optB88-vdW and 0.27 (30%) in RPBE. These are too few for a pass.", "A lower arrangement may exist. A fragment that is no step's reactant has seldom had such a start.", "Of 161 random states and tops on covered faces, a search twice as long from another seed found one lower by over 0.1 eV for 29 (18%), by 1.12 eV at most, and only a higher one for 25. It found one for 1 of the 2 that had none.", "In 14 random cases with no spin in the narrower cells, VASP's r²SCAN+rVV10 gave the saddles' heights over their two ends within 0.008 eV of this program's on average (1.0% of their mean size), and 0.04 eV at worst."], "search": "The learned potential PET-MAD relaxed 72 starts, and then 32 changes to the lowest. Another learned potential relaxed the lowest again. DFT relaxed 5 of the proposed structures.", "reaction": "F(g) → F*", "its_energy_eV": {"covered": {"rev-vdW-DF2": -3.05, "r²SCAN+rVV10": -3.0, "optB88-vdW": -3.01, "RPBE": -2.38, "range": "0.67 eV, 23% of their mean size (0.05 eV without RPBE)", "signs": "agree"}, "clean": {"rev-vdW-DF2": -3.77, "r²SCAN+rVV10": -3.75, "optB88-vdW": -3.74, "RPBE": -3.23}}, "rise_from_the_clean_face_eV": {"rev-vdW-DF2": 0.72, "r²SCAN+rVV10": 0.75, "optB88-vdW": 0.73, "RPBE": 0.84, "range": "0.12 eV, 16% of their mean size (0.03 eV without RPBE)", "signs": "agree"}, "in_rev-vdW-DF2": {"bonded": "F to 1 Rh", "bonded_on_the_clean_face": "F to 3 Rh", "bonds_to_the_slab_Å": {"F1–Rh(s)": [1.91]}, "bader_charge_e": -0.51, "work_function_eV": {"the_layer_alone": 7.8, "with_it": 7.91}, "wavenumbers_cm-1": "95 99 523", "to_the_nearest_spectators_Å": ["F1–F(l) 3.07", "F1–F(l) 3.18", "F1–F(l) 3.28"], "structure_Å": "F1 0.00 0.00 1.86; Rh(s) -0.05 -0.03 -0.04; F(l) 2.62 1.56 1.50; F(l) -2.79 1.48 1.48; F(l) -0.42 -3.23 1.56"}, "run_times": ["a search for a fragment's layers with the learned potential PET-MAD (88 atoms): 1,709 s on 16 vCPUs (AMD EPYC).", "anneals by molecular dynamics, and relaxations with a learned potential, and not DFT (74 atoms): 104 s on one shared H100.", "relaxations with a learned potential, and not DFT, 2 runs (74 to 75 atoms): 1 s each on one shared H100.", "rev-vdW-DF2 relaxation of a slab in our DFT code, 9 runs (74 to 75 atoms): 43 to 154 s each on 16 vCPUs (AMD EPYC, Intel Xeon).", "rev-vdW-DF2 single point on a slab in our DFT code, with a search for lower electronic states, 4 runs (74 to 75 atoms): 16 to 671 s each on 16 vCPUs (AMD EPYC, Intel Xeon).", "a search for a fragment's poses with the learned potential PET-MAD (65 atoms): 36 s on 16 vCPUs (AMD EPYC).", "a search for a fragment's poses among spectators with the learned potential PET-MAD (75 atoms): 249 s on 16 vCPUs (Intel Xeon).", "r²SCAN+rVV10 single point on a slab in our DFT code, with a search for lower electronic states, 2 runs (74 to 75 atoms): 117 to 235 s each on 16 vCPUs (AMD EPYC, Intel Xeon).", "optB88-vdW single point on a slab in our DFT code, with a search for lower electronic states, 2 runs (74 to 75 atoms): 38 to 92 s each on 16 vCPUs (AMD EPYC, Intel Xeon).", "RPBE single point on a slab in our DFT code, with a search for lower electronic states, 2 runs (74 to 75 atoms): 30 to 32 s each on 16 vCPUs (AMD EPYC).", "rev-vdW-DF2 force constants of an adsorbate by finite differences in our DFT code (75 atoms): 88 s on 16 vCPUs (AMD EPYC)."]}